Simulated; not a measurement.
{"formula": "MnP4", "space_group": "Cc", "property": "piezoelectric response", "method": {"name": "r²SCAN, from the Berry phases and stresses of strained cells, the Born charges and the vibrations at Γ, at 0 K", "program": "dft", "known_error": "In our tests of r²SCAN on three crystals like wurtzite, d₃₃ was 2 to 20% from the measured one, and a soft crystal's coefficients, or those whose electrons' and atoms' parts largely cancel, can be much further off."}, "notes": ["The coefficients are the independent ones of one domain, in Voigt's notation, with x along a and y in the plane of a and b. e is for a held strain, and d for a free crystal."], "values": {"largest_longitudinal_e_C_per_m2": 0.13, "largest_longitudinal_d_pC_per_N": 0.5, "largest_shear_d_pC_per_N": 0.9, "size_of_hydrostatic_d_pC_per_N": 0.4, "largest_longitudinal_g_mV_m_per_N": 2.5, "largest_thickness_coupling_k2_percent": 0.0, "largest_shear_thickness_coupling_k2_percent": 0.0, "largest_clamped_film_e31f_C_per_m2": 0.14, "largest_harvesting_figure_GPa": 0.1, "e_C_per_m2": {"e11": -0.07, "e12": 0.01, "e13": -0.03, "e15": 0.0, "e24": 0.02, "e26": 0.03, "e31": -0.12, "e32": -0.07, "e33": 0.03, "e35": -0.08}, "d_pC_per_N": {"d11": -0.2, "d12": 0.1, "d13": -0.1, "d15": -0.1, "d24": 0.2, "d26": 0.2, "d31": -0.4, "d32": -0.1, "d33": 0.1, "d35": -0.7}, "elastic_constants_GPa": {"C11": 343, "C12": 84.5, "C13": 39.2, "C22": 315, "C23": 40.7, "C33": 316, "C44": 97.6, "C55": 113, "C66": 172, "C15": -18.3, "C25": 16.1, "C35": -17.7, "C46": 8.6}}, "structure": {"cell": {"a": 5.096, "b": 10.503, "c": 10.86, "beta": 93.82}, "sites": [["Mn", "4a", 0, 0.1001, 0], ["Mn", "4a", 0.2185, 0.2279, 0.2218], ["P", "4a", 0.0187, 0.1156, 0.7875], ["P", "4a", 0.0303, 0.4182, 0.7624], ["P", "4a", 0.1873, 0.4498, 0.9573], ["P", "4a", 0.1952, 0.2467, 0.4405], ["P", "4a", 0.2886, 0.0555, 0.5216], ["P", "4a", 0.3034, 0.2534, 0.0211], ["P", "4a", 0.4135, 0.1199, 0.7113], ["P", "4a", 0.425, 0.4276, 0.6967]], "relaxed_in": "r²SCAN", "starting_structure": "a calculated one from the Materials Project"}, "ground_state": {"method": "r²SCAN", "program": "dft", "energy_above_hull_meV_per_atom": 0, "magnetic_order": "none"}, "notes_on_the_results": {"notes": ["The longitudinal e is largest in size along (x, y, z) = (0.81, 0.00, 0.59), at −0.13 C/m². Of that, −0.02 comes from the electrons with the atoms held, and −0.11 from the atoms' shifts, to which the vibration at 331 cm⁻¹ (80% P and 20% Mn, by kinetic energy) gives −0.07.", "A plate's most nearly longitudinal thickness vibration has a coupling k² of under 0.1%, however the plate is cut. A shear thickness vibration's k² is under 0.1% in any cut.", "In a film that its substrate holds in the plane, the transverse coefficient e₃₁,f, which is the charge on its faces for a stretch in the plane, is up to 0.14 C/m² in size, with the film's normal along (x, y, z) = (−0.17, 0.00, 0.99). The harvesting figure e₃₁,f²/ε is up to 0.1 GPa, with the normal along (x, y, z) = (−0.18, 0.00, 0.98), where the film's relative permittivity is 22.6.", "In size, the largest longitudinal d is 0.5 pC/N, along (x, y, z) = (0.78, 0.00, 0.63). The largest voltage coefficient g of a plate with electrodes on its faces, which is d over the free crystal's permittivity, both along its normal, is 2.5 mV m/N, along (x, y, z) = (0.80, 0.00, 0.60). The largest shear coefficient of any cut is 0.9 pC/N in size, with the field along (x, y, z) = (0.28, 0.00, 0.96), and the shear in a plane that contains the field. The hydrostatic coefficient, which is the polarisation that an equal pressure on all sides gives, is 0.4 pC/N in size.", "The remaining notes are on the crystal's structure and ground state.", "At its size, the gap in r²SCAN is typically 20 to 40% too narrow, by our tests, and can be under half the real one."]}, "run_times": {"this_property": ["r²SCAN DFPT Γ-point phonons, permittivity and Born charges with their ground state (20 atoms, 144 k-points, 288-point k-mesh for the field's response in a reduced basis): 7.9 min on one H100 GPU.", "r²SCAN single point with Berry-phase polarisation, 9 runs (20 atoms, 405 k-points): 71 s to 4.9 min each on 16 vCPUs (AMD EPYC), summing to 21 min.", "Together these used 5.7 vCPU-hours and 7.9 min of an H100."]}}